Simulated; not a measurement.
{"series": "RhH(CO)4* → Rh(CO)4* + H* on Rh(111)", "what_changes": "the layer that covers the face", "about": "These values are gathered from the members' own records, and the series may have further members that aren't given here. A pair of members is compared in the methods that have both. The methods disagree on it if two put it in opposite orders, each by more than any stated margin, and it's otherwise too close to tell if one is within that margin. Signs are counted likewise. A percentage is null where the mean size is within the margin. Agreement between methods doesn't show that they're right.", "quantities": [{"quantity": "the top above the free molecule, in eV", "methods_and_checks": ["Plane-wave PAW DFT. rev-vdW-DF2 made the structures and vibrations, from starts that learned potentials proposed, and r²SCAN+rVV10, optB88-vdW and RPBE are single points on those structures. optB88-vdW is close kin to rev-vdW-DF2, so their agreement shows little. RPBE has no dispersion, so it binds large fragments too weakly, to the slab and to each other. A star marks what is adsorbed. Energies are electronic, with no zero-point energy unless they say so. PET-MAD ran with D3 dispersion. A covered cell keeps its whole layer, and no barrier to getting through that is counted. Against 15 barriers of small molecules on Ru, Rh, Ir and NiAl, derived from measurements (three are those of functionals that match molecular beams, one of them RPBE), the mean absolute error was 0.41 eV (46% of the mean size) in rev-vdW-DF2, 0.50 (55%) in r²SCAN+rVV10, 0.35 (39%) in optB88-vdW and 0.16 (18%) in RPBE. On average rev-vdW-DF2 put the 7 from the gas 0.56 eV (77%) too low, the 5 splittings on the surface 0.29 eV (31%) too low and the 3 recombinations 0.28 eV (22%) too high. In rev-vdW-DF2, 29 differences between them of over 0.2 eV (0.87 on average) were 58% off, and 86% had the right sign. So rev-vdW-DF2 missed our pass mark (0.2 eV and 25%, with differences under 50% off and 85% right in sign). RPBE met it. Trends between faces are barely tested. No measured case had a halogen, a precursor or a large ligand, or was on Mo or a silicide. That check is of clean faces. Among spectators only two values were checked, water's binding among O on Ru and CO's barrier to burning among O on Rh (with 0.44 of a layer, against the measured 0.5), and the mean absolute error was 0.18 eV (20% of the mean size) in rev-vdW-DF2, 0.33 (37%) in r²SCAN+rVV10, 0.18 (21%) in optB88-vdW and 0.27 (30%) in RPBE. These are too few for a pass."], "members": [{"member": "none", "note": "The Rh–H distance is already 2.10 Å in the minimum before this saddle, which is past what counts as a bond. ", "rev-vdW-DF2": -3.7, "r²SCAN+rVV10": -4.35, "optB88-vdW": -3.6, "RPBE": -1.95}, {"member": "CO*, 6 in the cell, or 6.0 a nm²", "note": "Its own record lists doubts. ", "r²SCAN+rVV10": -3.75, "optB88-vdW": -3.04, "RPBE": -0.8}, {"member": "NH*, 6 in the cell, or 6.0 a nm²", "note": "The Rh–H distance is already 2.09 Å in the minimum before this saddle, as such a bond is stretched in the reactant too. Its own record lists doubts. ", "rev-vdW-DF2": -3.0, "r²SCAN+rVV10": -3.62, "optB88-vdW": -2.91, "RPBE": -0.89}, {"member": "CO*, 8 in the cell, or 7.9 a nm²", "note": "On the lowest proposed path DFT couldn't converge this step's saddle, so the barrier is only an estimate, which may be too high or too low. Its own record lists doubts.", "rev-vdW-DF2": -2.43, "r²SCAN+rVV10": -3.19, "optB88-vdW": -2.54, "RPBE": 0.13}, {"member": "O*, 8 in the cell, or 7.9 a nm²", "note": "The saddle's mode hardly changes the reacting Rh–H distance, so it's mainly another motion, such as a turn, a slide or an approach to the slab. Its own record lists doubts. ", "rev-vdW-DF2": -1.56, "r²SCAN+rVV10": -2.22, "optB88-vdW": -1.47, "RPBE": 0.55}, {"member": "H*, 10 in the cell, or 9.9 a nm²", "note": "Its own record lists doubts.", "rev-vdW-DF2": -3.4, "r²SCAN+rVV10": -3.96, "optB88-vdW": -3.35, "RPBE": -1.6}]}]}